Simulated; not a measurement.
{"material": "amorphous C₄₄H₃₄Si₂₂ at 2.087 g/cm³", "family": "covalent amorphous films", "design": {"base": "C", "second": "H", "second_percent": 34, "third": "Si", "third_percent": 22, "fourth": null, "fourth_percent": 0, "packing": 88}, "nominal_atomic_percent": {"C": 44.0, "H": 34.0, "Si": 22.0}, "method": "One cell of this glass, which learned potentials quenched from the melt and DFT then relaxed. One cell's values scatter about the glass's. Springs hindered gas molecules from forming while it was hot, and where there is Si they also hinder any O from bonding to C or H. The density is an input. So fast a quench leaves far more dangling bonds than a real film has, and the composition may really crystallise or unmix. VASP then calculated the cells in r²SCAN+rVV10 at one k-point, without spin. A cell counts as relaxed if no force is over 0.15 eV/Å. A learned potential proposes how the ions follow a strain or a field, and directions in which it slides are pinned. That can leave one cell's modulus a fifth too high. The moduli are Voigt's averages, an upper bound. Neighbours are counted within 0.4 Å of the sum of their covalent radii but not across four-membered rings, and their means are over the atoms other than hydrogen. The mean bond length averages each kind of bond's median, and leaves out bonds to hydrogen. The formation energy is from the elements' crystals and molecules, whose runs had their own cutoff and k-meshes, with no correction. The electrons' responses are plain r²SCAN's. The spectrum is of independent electrons on a finer mesh, with the empty bands raised by HSE06's shift. The index is at 633 nm, from ε∞ in a finite field, with that spectrum's dispersion. A defect's absorption can pull a cell's index below √ε∞.", "check_against_measurements": {"summary": "Against measurements on deposited films, at their measured densities, this method's mean error, and its root-mean-square error in a change, were: Young's modulus 15% high and 31% (9 cases, and 4 with no value); index 31% high and 76% (10 cases, and 7 with no value); dielectric constant κ 4% low and 23% (13 cases, and 1 with no value). Over amorphous materials of all sorts, they were 1% high and 2% for 50 bond lengths, and 1% high and 13% for 53 coordination numbers. The index did no better than predicting no change. No formation energy or thermal conductivity was compared.", "properties": {"Young's modulus": {"bar": "missed, with an error in a change of 31%, against a bar of 22% and 143% for predicting no change", "least_change_taken_as_resolved": "37%"}, "dielectric constant κ": {"bar": "missed, with an error in a change of 23%, against a bar of 15% and 40% for predicting no change", "least_change_taken_as_resolved": "27%"}, "mean bond length": {"bar": "missed, with an error in a change of 2.7% among films, against a bar of 2% and 22% for predicting no change", "least_change_taken_as_resolved": "4%"}, "mean coordination number": {"bar": "missed, with an error in a change of 13% (15% among films), against a bar of 10% and 69% for predicting no change", "least_change_taken_as_resolved": "17%"}}, "failed": {"refractive index": "an error in a change of 76%, against a bar of 3.5% and 18% for predicting no change"}}, "atoms_in_the_cell": {"C": 57, "H": 44, "Si": 29}, "density_g_per_cm3": 2.087, "youngs_modulus_gpa": 115.876, "mean_coordination": 3.86, "mean_bond_length_angstrom": 1.814, "formation_energy_ev_per_atom": 0.128, "pressure_gpa": 1.188, "bulk_modulus_gpa": 73.798, "shear_modulus_gpa": 46.788, "hse06_gap_between_levels_at_gamma_ev": 0.233, "failures": ["It gave no response to a field. Its gap in r²SCAN is under 0.25 eV, which is too narrow for a finite field."], "structure_from_the_learned_potential": {"cubic_cell_side_angstrom": 10.709, "positions_angstrom": {"C": [[4.824, 0.602, 7.951], [9.882, 3.522, 1.182], [4.753, 8.136, 9.929], [10.275, 3.272, 6.307], [9.586, 1.01, 0.958], [1.167, 1.553, 8.651], [8.986, 3.929, 6.093], [10.635, 2.142, 1.232], [6.997, 0.997, 10.119], [8.737, 3.437, 2.158], [0.576, 4.38, 9.135], [5.236, 7.95, 2.743], [6.806, 1.835, 6.045], [3.107, 2.352, 10.616], [4.952, 7.087, 5.901], [5.684, 2.702, 6.434], [7.805, 1.544, 6.942], [5.872, 3.761, 10.223], [1.574, 9.527, 9.843], [8.649, 2.171, 2.97], [6.05, 9.817, 5.093], [9.943, 1.86, 3.664], [3.068, 3.839, 6.404], [3.179, 2.547, 1.454], [10.666, 6.527, 4.368], [5.281, 0.38, 2.108], [7.017, 4.359, 4.906], [8.625, 5.439, 9.595], [4.79, 4.11, 3.763], [4.822, 9.454, 10.504], [9.7, 10.147, 9.189], [7.78, 7.67, 3.891], [3.632, 5.385, 1.227], [6.511, 4.118, 6.324], [7.358, 8.94, 1.264], [9.193, 2.547, 8.946], [5.938, 3.272, 1.028], [5.157, 2.147, 7.897], [3.775, 1.326, 4.324], [10.674, 7.481, 0.524], [3.76, 4.606, 7.615], [7.913, 3.972, 7.101], [10.168, 10.31, 1.329], [8.292, 1.1, 1.916], [8.744, 0.439, 6.501], [6.834, 9.352, 8.149], [6.332, 6.13, 8.422], [8.598, 9.048, 3.897], [8.496, 4.607, 4.89], [7.207, 5.901, 1.185], [9.517, 8.112, 7.098], [4.612, 8.159, 7.004], [8.575, 6.991, 6.652], [6.298, 4.3, 3.753], [0.412, 2.041, 2.745], [7.993, 2.689, 7.98], [1.334, 9.892, 6.808]], "H": [[4.323, 7.377, 2.63], [1.563, 4.31, 9.59], [2.214, 1.664, 8.338], [9.789, 7.13, 1.049], [0.716, 10.186, 5.957], [2.58, 10.636, 2.213], [0.33, 3.627, 5.613], [10.154, 8.422, 6.271], [8.288, 6.039, 1.06], [0.272, 6.754, 10.484], [9.653, 8.924, 4.154], [8.986, 6.372, 10.023], [3.14, 0.681, 4.936], [4.357, 6.163, 1.012], [3.557, 8.149, 7.274], [10.606, 4.293, 1.509], [7.592, 8.826, 0.203], [3.088, 5.175, 0.303], [7.591, 7.46, 6.525], [0.418, 7.515, 4.338], [2.317, 10.346, 6.667], [10.22, 7.763, 7.862], [3.852, 9.926, 10.686], [0.545, 5.918, 5.06], [8.978, 4.256, 3.956], [1.477, 8.813, 6.774], [2.449, 4.563, 5.865], [3.761, 0.423, 8.142], [2.903, 5.791, 1.936], [4.334, 5.083, 3.998], [1.137, 1.247, 2.905], [2.212, 10.137, 10.482], [3.082, 5.4, 7.948], [3.595, 1.402, 10.339], [4.023, 6.842, 5.366], [0.274, 10.376, 2.053], [0.929, 2.98, 2.987], [2.369, 3.094, 6.792], [0.502, 5.365, 8.662], [2.237, 2.972, 1.8], [0.77, 7.525, 1.265], [2.122, 8.631, 9.557], [0.059, 6.09, 3.37], [3.952, 7.46, 10.213]], "Si": [[5.345, 5.497, 7.012], [5.47, 0.505, 3.975], [7.265, 1.796, 4.228], [8.06, 5.7, 7.888], [7.141, 4.285, 2.076], [5.769, 7.842, 8.483], [8.896, 0.953, 9.919], [5.915, 10.481, 9.331], [6.554, 1.457, 1.176], [8.572, 9.929, 2.215], [4.251, 3.39, 9.088], [6.949, 7.382, 2.199], [3.555, 1.023, 2.448], [10.607, 9.242, 10.608], [7.831, 10.397, 4.951], [9.655, 4.026, 10.044], [6.559, 2.441, 9.084], [5.556, 9.382, 1.531], [1.325, 1.985, 10.468], [4.391, 3.824, 1.92], [4.244, 2.939, 5.176], [0.732, 10.471, 8.487], [8.862, 6.489, 4.885], [6.781, 5.39, 10.094], [5.949, 8.045, 4.495], [8.659, 9.642, 7.778], [5.495, 9.85, 6.848], [0.08, 2.912, 8.073], [9.847, 1.596, 5.429]]}}, "structure_relaxed_by_dft": {"cubic_cell_side_angstrom": 10.709, "positions_angstrom": {"C": [[4.795, 0.595, 7.926], [9.889, 3.528, 1.175], [4.701, 8.143, 9.898], [10.262, 3.537, 6.3], [9.582, 1.021, 0.966], [1.142, 1.566, 8.571], [8.989, 4.018, 6.086], [10.631, 2.145, 1.219], [6.994, 1.005, 10.109], [8.75, 3.439, 2.174], [0.609, 4.375, 9.126], [5.199, 7.968, 2.717], [6.806, 1.821, 6.01], [3.104, 2.346, 10.569], [4.929, 7.081, 5.879], [5.69, 2.707, 6.402], [7.862, 1.566, 6.864], [5.852, 3.764, 10.195], [1.585, 9.61, 9.968], [8.678, 2.179, 3.015], [6.026, 9.815, 5.072], [9.978, 1.778, 3.678], [3.049, 3.827, 6.389], [3.161, 2.576, 1.411], [10.653, 6.536, 4.383], [5.257, 0.406, 2.084], [6.981, 4.385, 4.889], [8.637, 5.444, 9.568], [4.761, 4.112, 3.736], [4.785, 9.455, 10.491], [9.702, 10.132, 9.212], [7.745, 7.649, 3.853], [3.657, 5.418, 1.156], [6.494, 4.118, 6.313], [7.337, 8.96, 1.251], [9.194, 2.55, 8.915], [5.929, 3.278, 1.0], [5.147, 2.139, 7.868], [3.74, 1.309, 4.303], [10.649, 7.488, 0.609], [3.731, 4.599, 7.607], [7.879, 3.986, 7.088], [10.156, 10.329, 1.349], [8.292, 1.137, 1.935], [8.762, 0.407, 6.495], [6.831, 9.359, 8.146], [6.313, 6.136, 8.417], [8.581, 9.01, 3.881], [8.45, 4.644, 4.866], [7.188, 5.9, 1.144], [9.488, 8.103, 7.115], [4.601, 8.148, 6.991], [8.53, 7.017, 6.625], [6.268, 4.33, 3.736], [0.422, 2.046, 2.721], [8.001, 2.672, 7.938], [1.43, 9.59, 7.027]], "H": [[4.246, 7.453, 2.62], [1.603, 4.276, 9.571], [2.196, 1.667, 8.268], [9.755, 7.154, 1.138], [0.915, 9.76, 6.082], [2.55, 10.661, 2.173], [0.297, 3.749, 5.538], [10.19, 8.381, 6.329], [8.272, 6.044, 1.046], [0.271, 6.723, 10.611], [9.647, 8.873, 4.095], [8.991, 6.382, 10.003], [3.027, 0.704, 4.879], [4.382, 6.213, 0.979], [3.545, 8.14, 7.254], [10.627, 4.289, 1.505], [7.575, 8.871, 0.185], [3.162, 5.204, 0.201], [7.538, 7.486, 6.521], [0.403, 7.524, 4.292], [2.444, 9.986, 6.904], [10.117, 7.733, 7.938], [3.822, 9.943, 10.674], [0.506, 5.984, 5.146], [8.932, 4.304, 3.921], [1.512, 8.518, 7.231], [2.44, 4.557, 5.837], [3.718, 0.433, 8.061], [2.886, 5.807, 1.834], [4.281, 5.08, 3.969], [1.197, 1.293, 2.863], [2.119, 10.22, 10.702], [3.05, 5.393, 7.952], [3.592, 1.379, 10.318], [3.993, 6.836, 5.346], [0.243, 10.395, 2.099], [0.887, 3.019, 2.968], [2.333, 3.075, 6.744], [0.551, 5.388, 8.71], [2.21, 2.997, 1.752], [0.737, 7.586, 1.363], [2.235, 8.782, 9.666], [0.079, 6.014, 3.427], [3.857, 7.494, 10.132]], "Si": [[5.317, 5.498, 7.001], [5.447, 0.517, 3.965], [7.282, 1.718, 4.203], [8.04, 5.706, 7.863], [7.13, 4.284, 2.053], [5.761, 7.848, 8.468], [8.897, 0.961, 9.91], [5.89, 10.485, 9.317], [6.55, 1.467, 1.17], [8.557, 9.943, 2.227], [4.235, 3.369, 9.063], [6.915, 7.385, 2.158], [3.533, 1.054, 2.427], [10.596, 9.238, 10.649], [7.859, 10.382, 4.948], [9.671, 4.026, 10.025], [6.565, 2.437, 9.052], [5.53, 9.409, 1.519], [1.31, 1.979, 10.408], [4.378, 3.851, 1.882], [4.233, 2.921, 5.159], [0.742, 10.464, 8.53], [8.831, 6.504, 4.861], [6.779, 5.382, 10.061], [5.923, 8.05, 4.475], [8.657, 9.672, 7.768], [5.495, 9.858, 6.828], [0.063, 2.947, 7.985], [10.367, 1.118, 5.329]]}}, "run_times": ["melt and quenches on learned NEPs in LAMMPS, and an anneal on PET-MAD-S 1.6, 6 runs (129 to 130 atoms): 8,143 to 8,435 s each on 4 vCPUs (AMD EPYC).", "r²SCAN+rVV10 relaxation in VASP, 6 runs (129 to 130 atoms): 308 to 1,009 s each on 16 vCPUs (AMD EPYC, Intel Xeon).", "r²SCAN response to a field in VASP, with no result, 3 runs: 56 to 106 s each on 16 vCPUs (AMD EPYC, Intel Xeon).", "r²SCAN+rVV10 elastic constants in VASP, 6 runs (129 to 130 atoms): 1,035 to 1,290 s each on 16 vCPUs (AMD EPYC).", "HSE06 levels in VASP, 4 runs (129 to 130 atoms): 98 to 900 s each on 16 vCPUs (AMD EPYC).", "r²SCAN optical spectrum in VASP, 4 runs (129 to 130 atoms): 456 to 1,148 s each on 16 vCPUs (AMD EPYC, Intel Xeon).", "r²SCAN response to a field in VASP (129 atoms): 1,189 s on 16 vCPUs (AMD EPYC).", "r²SCAN+rVV10 force constants in VASP (129 atoms): 885 s on 16 vCPUs (AMD EPYC)."]}